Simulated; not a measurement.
{"formula": "CaMnIrSi2", "space_group": "I-4m2", "property": "Mössbauer parameters", "of": {"nucleus": "193Ir"}, "method": {"name": "r²SCAN", "program": "dft", "known_error": "These runs use the DFT code's usual PAW data, as the ground state did."}, "notes": ["The hyperfine field rests on the calculated magnetic order, leaves out its orbital and dipolar parts, which can be as large, and isn't given as a value. It has hardly been tested at this nucleus, and may be several times off.", "Spin–orbit coupling is left out, which can move the gradients at and beside Ir. In our tests it moved some heavy elements' by next to nothing, and Bi's in Bi₂Se₃ by over half.", "The gradients are those of the magnetic state, whose order, uneven filling of the orbitals or slight distortion can give a site a gradient or an asymmetry that the structure's symmetry forbids.", "The remaining notes are on the crystal's structure and ground state.", "r²SCAN can give a metal moments that are too large, or that the real one lacks, and can choose the wrong order."], "values": {"sites": {"Ir": {"isomer_shift_mm_per_s": 0.26, "quadrupole_splitting_mm_per_s": 0.66, "Vzz_1e21_V_per_m2": 4.26, "asymmetry": 0, "Vzz_axis": "along c", "contact_hyperfine_field_T": null}}}, "structure": {"cell": {"a": 3.988, "c": 10.387}, "sites": [["Ca", "2a", 0, 0, 0], ["Mn", "2c", 0, 0.5, 0.25], ["Ir", "2d", 0, 0.5, 0.75], ["Si", "4e", 0, 0, 0.3803]], "relaxed_in": "r²SCAN", "starting_structure": "a calculated one from the Alexandria database"}, "ground_state": {"method": "r²SCAN", "program": "dft", "energy_above_hull_meV_per_atom": 0, "magnetic_order": "ferromagnetic"}, "notes_on_the_results": {"notes": ["The parameters are for atoms at rest. Velocities are for the γ ray of 73 keV. The splitting has the sign of eQVzz, for the ground level's tabulated quadrupole moment Q of +751 mb (Stone, IAEA, INDC(NDS)-0833, 2021).", "At Ir the calculation gives a contact hyperfine field of −54.4 T, counted as positive along the crystal's net spin moment.", "By Löwdin's projections in the DFT code, Ir's d orbitals hold 8.11 electrons, and dxy + dx²−y² − (dxz + dyz)/2 − dz² is −0.06, with z along the axis of Vzz. These counts move charge from anions to cations, so they compare only between sites with like neighbours, and to about 0.03 electron. A positive imbalance makes Vzz more positive, but uneven p orbitals, which aren't counted, often outweigh it.", "The isomer shift is against Ir metal, from the density at the nucleus by a straight line that is fitted to the measured shifts of 7 sites. So few sites make the known error itself unsure, and five of them are complex ions, which we calculated in salts of our own choice."]}, "run_times": {"this_property": ["r²SCAN single point with electric field gradients (5 atoms, 5,400 k-points, spin-polarised): 3.2 min on 4 vCPUs (Intel Xeon).", "r²SCAN single point with electric field gradients on a coarser k-mesh as a check (5 atoms, 2,304 k-points, spin-polarised): 1.8 min on 4 vCPUs (Intel Xeon).", "r²SCAN single point (5 atoms, 2,304 k-points, spin-polarised): 87 s on 4 vCPUs (AMD EPYC).", "Together these used 26 vCPU-minutes."]}}